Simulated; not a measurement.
{"formula": "HoRh3B", "space_group": "Pm-3m", "property": "shifts of the vibrations at Γ with pressure", "method": {"name": "harmonic modes at Γ, from force constants by displacements in r²SCAN, in cells with 2% less and more volume, with the shape and atoms relaxed, in the same magnetic order", "program": "Our DFT code, with our own scripts for the modes and their slopes", "known_error": "In our only test on a metal, Sb, the slope was nearly twice the measured one, while in 14 insulators without moments, half of 62 measured slopes, all under 10 cm⁻¹ per GPa, were met within 0.4."}, "notes": ["A Grüneisen parameter is −d ln ν/d ln V, and a slope is that times the frequency over the bulk modulus, both at zero pressure and 0 K.", "In our tests, two codes' Grüneisen parameters differed by up to 0.15 for lines above 170 cm⁻¹, and mostly by up to 0.4 for those from 90 to 150, and none under 90 was compared. For a line near 90 cm⁻¹ that pressure softens fast, they were −5.9 and −4.4.", "In our tests on 20 non-magnetic metals in r²SCAN, 1.5 times the k-points along each axis changed the highest line's Grüneisen parameter by 3% or less in 18, and by 10 and 14% in the other two.", "The k-points can move a metal's low modes far: in our tests a denser mesh raised one by half in one metal, and made a large imaginary one real in another.", "Our tests of these vibrations against measurement had no crystal with a partly filled 4f shell in the core.", "The remaining notes are on the crystal's structure and ground state.", "Ho is calculated as trivalent, with its 4f electrons held in the core, so their moment and levels are left out. Its PAW file is pslibrary's, regenerated with an added f projector that was set by agreement with VASP."], "caution": "Some of these results are doubtful; see the notes after them.", "structure": {"cell": {"a": 4.159}, "sites": [["Ho", "1a", 0, 0, 0], ["Rh", "3c", 0, 0.5, 0.5], ["B", "1b", 0.5, 0.5, 0.5]], "relaxed_in": "r²SCAN", "starting_structure": "a measured one from the Crystallography Open Database"}, "values": {"highest_mode_slope_cm-1_per_GPa": 6.0, "highest_mode_gruneisen_parameter": 2.27, "least_gruneisen_parameter_of_modes_from_50_cm-1": 1.5, "modes": [{"frequency_cm-1": 109, "symmetry": "T1u", "allowed_in": "infrared", "gruneisen_parameter": 1.5, "slope_cm-1_per_GPa": 0.8, "kinetic_energy_and_motion": "Rh 61%, Ho 29%"}, {"frequency_cm-1": 149, "symmetry": "T1u", "allowed_in": "infrared", "gruneisen_parameter": 2.4, "slope_cm-1_per_GPa": 1.8, "kinetic_energy_and_motion": "Rh 61%, Ho 37%"}, {"frequency_cm-1": 149, "symmetry": "T2u", "allowed_in": "neither Raman nor infrared", "gruneisen_parameter": 1.7, "slope_cm-1_per_GPa": 1.2, "kinetic_energy_and_motion": "Rh 100%"}, {"frequency_cm-1": 522, "symmetry": "T1u", "allowed_in": "infrared", "gruneisen_parameter": 2.27, "slope_cm-1_per_GPa": 6.0, "kinetic_energy_and_motion": "B 86%; stretches Rh–B"}], "bulk_modulus_GPa": 200}, "ground_state": {"method": "r²SCAN", "program": "our DFT code", "energy_above_hull_meV_per_atom": 0, "magnetic_order_without_4f_moments": "ferromagnetic", "kind_of_order_is_decided_in_this_method": false}, "notes_on_the_results": {"notes": ["If it's really a metal, free electrons largely hide the infrared lines.", "A separate calculation of its harmonic spectrum, by frozen waves, found no imaginary mode at its own wavevectors.", "The remaining notes are on the crystal's structure and ground state.", "The magnetic order is undecided, since the lowest states are too close to rank with confidence. DFT often gives a metal weak moments, outside its 4f shells, that the real one lacks, so this one's may not be real. In the real crystal, ordered 4f spins can induce such weak moments, and set their order."]}, "run_times": {"this_property": ["Our DFT code, r²SCAN relaxation in a fixed cell, 3 runs (5 atoms, 1,372 k-points, spin-polarised, 1 step): 7 to 8 s each on 16 vCPUs (AMD EPYC), summing to 22 s.", "Our DFT code, r²SCAN finite-difference Γ-point phonons with their ground state, 3 runs (5 atoms, 1,372 k-points, spin-polarised): 30 to 62 s each on 16 vCPUs, summing to 2.6 min.", "Together these used 47 vCPU-minutes."]}}